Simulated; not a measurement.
{"formula": "Zr2O(PO4)2", "space_group": "Cmce", "property": "large polarons", "method": {"name": "r²SCAN, by Fröhlich's model and Feynman's solution of it, from the band masses, the Born charges and the vibrations at Γ", "program": "dft", "known_error": "In our tests on six simple semiconductors and halides, the electrons' coupling lay within 20% of the value that follows from measurements in five (listed by Devreese, arXiv:cond-mat/0004497) and was half of it in CuCl (whose measured phonon we took from memory), and holes, edges of d or f bands and compounds of Pb, Bi or Po weren't tested."}, "notes": ["Masses are in electron masses, at the polar phonons' energy from each band edge, and α is the Fröhlich coupling. The model leaves out short-range forces, which can trap a carrier whatever its α.", "Here k is in the reciprocal vectors of the cell that is given.", "The remaining notes are on the crystal's structure and ground state.", "The gap in r²SCAN is typically 20 to 30% too narrow, by our tests."], "caution": "Some of these results are doubtful; see the notes after them.", "structure": {"cell": {"a": 6.666, "b": 8.704, "c": 11.925}, "sites": [["Zr", "8f", 0, 0.2057, 0.0627], ["P", "8f", 0, 0.1068, 0.3533], ["O", "4a", 0, 0, 0], ["O", "8f", 0, 0.0632, 0.6228], ["O", "8f", 0, 0.1383, 0.229], ["O", "16g", 0.1754, 0.1904, 0.415]], "relaxed_in": "r²SCAN", "starting_structure": "a measured one from the Crystallography Open Database"}, "values": {"electron_frohlich_coupling": 4.77, "electron_polaron_binding_meV": 409, "electron_polaron_mass_m_e": null, "hole_frohlich_coupling": 6.08, "hole_polaron_binding_meV": null, "hole_polaron_mass_m_e": null, "mean_longitudinal_polar_phonon_meV": 79}, "ground_state": {"method": "r²SCAN", "program": "dft", "energy_above_hull_meV_per_atom": 0, "magnetic_order": "none"}, "notes_on_the_results": {"notes": ["ε∞ is 3.30 and ε₀ is 11.0, and 1/ε∞ − 1/ε₀, as a mean over directions, is 0.212. The longitudinal polar modes that screen most lie between 43 and 155 meV. One mean stands for them only roughly.", "Electrons, at the zone-boundary point k = (0.5, 0.5, 0.5): the conductivity mass is 1.9, and α uses ⟨√m⟩² = 2.8, over 2 bands. Summed over the polar modes, α is 4.77, and with a mean phonon of 80 meV the length √(ħ/2mω) is 4.2 Å. The polaron is bound by 409 meV, and its mass is 22. With the band's anisotropy, the coupling is taken to add to the polaron's mass as α = 6.74 would in a round band. The bands' mixing, which is left out, would make the polaron heavier. By direction and band, the masses run from about 0.86 to 60 or more, so one mass stands for them only roughly. The polaron's mass counts as no value, since at so strong a coupling it rises steeply with any error in α, and the carrier may trap itself.", "Holes, at the zone-boundary point k = (0, 0, 0.5): the conductivity mass is 3.4, and α uses ⟨√m⟩² = 4.5, over 2 bands. Summed over the polar modes, α is 6.08, and with a mean phonon of 80 meV the length √(ħ/2mω) is 3.3 Å. The polaron is bound by 543 meV, and its mass is 71. With the band's anisotropy, the coupling is taken to add to the polaron's mass as α = 7.48 would in a round band. The bands' mixing, which is left out, would make the polaron heavier. By direction and band, the masses run from about 2.0 to 28 or more, so one mass stands for them only roughly. The polaron's binding and mass count as no value, since so strongly coupled a carrier may well trap itself and hop, which a large polaron's model doesn't describe."]}, "run_times": {"this_property": ["r²SCAN DFPT Γ-point phonons, permittivity and Born charges with their ground state (26 atoms, 30 k-points, 30-point k-mesh for the density and further k-points of its own for the field's response): 62 s on 16 vCPUs (AMD EPYC).", "r²SCAN single point with band energies, 2 runs (26 atoms, 30 k-points): 10 s (bands at 56 k-points) and 14 s (bands at 91 k-points) on 16 vCPUs (AMD EPYC).", "Together these used 23 vCPU-minutes."]}}